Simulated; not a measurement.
{"formula": "LaCo6Si4", "space_group": "P-6m2", "property": "magnetic moments under pressure", "method": {"name": "r²SCAN, from cells of slightly less and more volume with the shape and atoms relaxed, at 0 K", "program": "dft", "known_error": "In our tests of r²SCAN on three strongly magnetic metals, the net moment's fall with pressure was within 12% of the measured one in two of them, but three times too small in YFe₂, and in 29 crystals whose d ln m/d ln V was 1 or more, another meta-GGA found no magnetic order in half, and typically differed by a factor of two in the rest."}, "notes": ["The remaining notes are on the crystal's structure and ground state.", "r²SCAN puts the magnetic metals Cr, Fe and Co too low in energy beside many of their compounds, so one that has been made can seem unstable, most of all where that element is among its competing phases.", "r²SCAN can give a metal moments that are too large, or that the real one lacks, and can choose the wrong order."], "values": {"log_moment_slope_with_log_volume": 5.02, "hydrostatic_bulk_modulus_GPa": 172}, "structure": {"cell": {"a": 6.623, "c": 3.657}, "sites": [["La", "1a", 0, 0, 0], ["Co", "3j", 0.5347, 0.4653, 0], ["Co", "3k", 0.2081, 0.7919, 0.5], ["Si", "1c", "1/3", "2/3", 0], ["Si", "3k", 0.796, 0.204, 0.5]], "relaxed_in": "r²SCAN", "starting_structure": "a calculated one from the Alexandria database"}, "ground_state": {"method": "r²SCAN", "program": "dft", "energy_above_hull_meV_per_atom": 44, "magnetic_order": "antiferromagnetic"}, "notes_on_the_results": {"notes": ["With 2% less and more volume (steps of 0.02 in ln V), and the shape and atoms relaxed, in the same magnetic order, the pressure changes by +3.59 and −3.27 GPa, which is a bulk modulus of 172 GPa. Each 1% of volume changes a by 0.34% and c by 0.32%.", "The integral of the spin density's size, which is 0.31 μB per atom, changes by −10.43% when squeezed and by +9.66% when stretched, so d ln m/d ln V is 5.02."]}, "run_times": {"this_property": ["r²SCAN relaxation in a fixed cell, 6 runs (22 atoms, 384 k-points, spin-polarised): from 75 s (2 steps) to 5.8 min (4 steps) on 16 vCPUs, summing to 23 min."]}}